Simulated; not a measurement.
{"formula": "Ba2Cu3O4Cl2", "space_group": "I4/mmm", "property": "electric field gradients and quadrupole couplings", "method": {"name": "r²SCAN+U (U = 3 eV on Cu)", "program": "dft", "known_error": "In our tests on 74 crystals, none a known magnet or with a U, 83 quadrupole couplings lay typically 10% from the measured ones, but small ones can be far off, and in four salts with nearly degenerate d orbitals Fe's Mössbauer splittings were mostly 1.6 to 3 times too large."}, "notes": ["The gradients are for atoms at rest. Vzz is the tensor's principal value of largest size. A coupling is the size of eQVzz/h, for the isotope's tabulated quadrupole moment Q (Stone, IAEA, INDC(NDS)-0833, 2021). A site's number counts its element's sites in the structure's order.", "The gradients are those of the magnetic state, whose order, uneven filling of the orbitals or slight distortion can give a site a gradient or an asymmetry that the structure's symmetry forbids. Where it makes a site's atoms differ, the largest is given. An NQR line leaves out the hyperfine field of that order, which would split it.", "The remaining notes are on the crystal's structure and ground state.", "In our tests on ten oxides and oxychlorides of divalent Cu, the gap in r²SCAN with a U missed measured ones by 0.4 eV on average, and was from 1.0 too narrow to 0.4 too wide.", "r²SCAN+U can choose the wrong magnetic order, or give one to a crystal that really has none."], "caution": "The crystal's structure or ground state is in some doubt; see the notes after the results.", "structure": {"cell": {"a": 5.514, "c": 14.014}, "sites": [["Ba", "4e", 0, 0, 0.3621], ["Cu", "2a", 0, 0, 0], ["Cu", "4c", 0, 0.5, 0], ["O", "8h", 0.2481, 0.2481, 0], ["Cl", "4d", 0, 0.5, 0.25]], "relaxed_in": "r²SCAN+U (U = 3 eV on Cu)", "starting_structure": "a measured one from the Crystallography Open Database"}, "values": {"sites": {"Ba": {"Vzz_1e21_V_per_m2": -2.31, "asymmetry": 0.01, "isotope": "137Ba", "quadrupole_coupling_size_MHz": 13.2, "highest_NQR_line_MHz": 6.6}, "Cu1": {"Vzz_1e21_V_per_m2": -5.68, "asymmetry": 0.0, "Vzz_axis": "along c", "isotope": "63Cu", "quadrupole_coupling_size_MHz": 30.2, "highest_NQR_line_MHz": 15.1}, "Cu2": {"Vzz_1e21_V_per_m2": -7.16, "asymmetry": 0.03, "Vzz_axis": "along c", "isotope": "63Cu", "quadrupole_coupling_size_MHz": 38.1, "highest_NQR_line_MHz": 19.0}, "O": {"Vzz_1e21_V_per_m2": 8.39, "asymmetry": 0.59, "isotope": "17O", "quadrupole_coupling_size_MHz": 5.2, "highest_NQR_line_MHz": 1.47}, "Cl": {"Vzz_1e21_V_per_m2": 0.94, "asymmetry": 0.0, "isotope": "35Cl", "quadrupole_coupling_size_MHz": 1.86, "highest_NQR_line_MHz": 0.931}}}, "ground_state": {"method": "r²SCAN+U", "program": "dft", "energy_above_hull_meV_per_atom": 0, "magnetic_order": "ferrimagnetic", "kind_of_order_is_decided_in_this_method": false}, "notes_on_the_results": {"notes": ["By Löwdin's projections, Cu1's d orbitals hold 9.30 electrons, and dxy + dx²−y² − (dxz + dyz)/2 − dz² is −0.59, with z along the axis of Vzz; Cu2's d orbitals hold 9.32 electrons, and dxy + dx²−y² − (dxz + dyz)/2 − dz² is −0.57, with z along the axis of Vzz. These counts move charge from anions to cations, so they compare only between sites with like neighbours, and to about 0.03 electron. A positive imbalance makes Vzz more positive, but uneven p orbitals, which aren't counted, often outweigh it.", "The remaining notes are on the crystal's structure and ground state.", "The magnetic order is undecided, since the lowest states are too close to rank with confidence.", "The electrons with a U may settle in several states, and this is the lowest that a search found in this cell."]}, "run_times": {"this_property": ["r²SCAN+U single point with electric field gradients (11 atoms, 200 k-points, spin-polarised): 64 s on 4 vCPUs (AMD EPYC).", "r²SCAN+U single point (11 atoms, 200 k-points, spin-polarised): 67 s on 4 vCPUs (AMD EPYC).", "Together these used 8.7 vCPU-minutes."]}}